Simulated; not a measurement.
{"formula": "Cs2Na2IrO4", "space_group": "C2/m", "property": "orbital make-up of the electronic states", "method": {"name": "r²SCAN, with Löwdin's projections of the states", "program": "our DFT code", "known_error": "In our tests on 61 crystals, our DFT code and VASP agreed within 0.05 eV on a centre and 1 point on a share nine times in ten, but another choice of orbitals often changes a share by 10 to 60% of itself, and typically moves a centre by 0.1 eV, or by 0.3 for an early metal's d and 0.7 for a metal's p."}, "notes": ["Our DFT code projects the states on free atoms' orbitals, made orthogonal by Löwdin's method, and our own script averages over energy, so counts and shares are approximate.", "A shell's centre is the mean energy of the middle 80% of its filled states, over all its element's atoms, and its marks are the means around their 10% and 90% points. Its count includes its share of the bonds, so a formally empty shell has one too.", "What a shell has below the lowest energy that is counted, as in the 2s bands of N, O and F, is left out, so its count can be short.", "Energies are from the valence-band top, and states are counted down to −12 eV, or −17 for Cs 5p. A shell may have gaps between its marks, so its centre is a mean and needn't be a level. Weight in a distant band can pull a mark far out, and the centre too.", "The shares of the highest filled and the lowest empty state are means over any states that are degenerate with them. Those within 0.3 eV can differ, since a flatter band nearby can outweigh that state.", "The rest of the states lies in shells that aren't named, such as most elements' outer s, or in no orbital, as between the atoms. Most metals' empty p shells aren't projected on, so their neighbours' counts and shares take in part of that weight.", "The empty d shell of Cs isn't projected on, so the other atoms' shares take in part of that weight.", "These states are calculated without spin–orbit coupling, which would split Cs 5p and Ir 5d.", "The remaining notes are on the crystal's structure and ground state.", "With spin–orbit coupling a gap in r²SCAN is usually too narrow, so it needn't be nearer the real one than the gap without.", "The magnetic orders were compared without spin–orbit coupling, which is strong on Ir, and can change which is lowest.", "r²SCAN can choose the wrong magnetic order, or give one to a crystal that really has none."], "caution": "The crystal's structure or ground state is in some doubt; see the notes after the results.", "values": {"filled_shells": {"Cs 5p": {"electrons_per_atom": 5.9, "centre_eV": -9.01, "lower_mark_eV": -9.7, "upper_mark_eV": -8.2}, "Ir 5d": {"electrons_per_atom": 6.6, "centre_eV": -3.83, "lower_mark_eV": -6.1, "upper_mark_eV": -0.6}, "O 2p": {"electrons_per_atom": 5.1, "centre_eV": -3.04, "lower_mark_eV": -5.7, "upper_mark_eV": -1.1}}, "shares_within_0.3_eV_of_the_valence_band_top_percent": {"O 2p": 51, "Ir 5d": 42, "the rest": 7}, "shares_within_0.3_eV_of_the_conduction_band_bottom_percent": {"Ir 5d": 53, "O 2p": 43, "the rest": 4}, "shares_of_the_highest_filled_state_percent": {"O 2p": 53, "Ir 5d": 41, "the rest": 6}, "shares_of_the_lowest_empty_state_percent": {"Ir 5d": 53, "O 2p": 43, "the rest": 4}}, "structure": {"cell": {"a": 11.974, "b": 5.915, "c": 9.6, "beta": 104.26}, "sites": [["Cs", "4i", 0.1636, 0, 0.3628], ["Cs", "4i", 0.1734, 0, 0.7432], ["Na", "4i", 0.2839, 0, 0.0749], ["Na", "4i", 0.4757, 0, 0.8439], ["Ir", "2a", 0, 0, 0], ["Ir", "2d", 0, 0.5, 0.5], ["O", "4i", 0.3759, 0, 0.5932], ["O", "4i", 0.3947, 0, 0.3128], ["O", "8j", 0.1166, 0.2289, 0.0293]], "relaxed_in": "r²SCAN", "starting_structure": "a calculated one from the Materials Project"}, "ground_state": {"method": "r²SCAN", "program": "our DFT code", "energy_above_hull_meV_per_atom": 4, "magnetic_order": "antiferromagnetic"}, "notes_on_the_results": {"notes": ["The highest energy at which Cs 5p holds most of the states is −8.33 eV, and the next band begins 1.85 eV above that.", "The remaining notes are on the crystal's structure and ground state.", "The ground state's band edges weren't searched for again with spin–orbit coupling, so its gap with that may be too wide.", "Without a U, the gap in r²SCAN of a compound with moments on an open d shell can be several times too narrow."]}, "run_times": {"this_property": ["Our DFT code, r²SCAN single point with density of states (36 atoms, 60 k-points, 324-point k-mesh for the density of states, spin-polarised): 3.8 min on 16 vCPUs (AMD EPYC)."]}}